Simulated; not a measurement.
{"formula": "Ba3TiS5", "space_group": "I4/mcm", "property": "point defect", "of": {"defect": "Al on Ti's site"}, "method": {"name": "r²SCAN+rVV10 supercell at one k-point, searched from several starting structures in PBEsol, corrected for its size, and set against HSE06's band edges", "program": "VASP 6.6.1, with our DFT code for the band edges and the permittivity, and pydefect 0.10.1 for the correction", "known_error": "Twenty-four acceptors' levels were 0.26 eV from measured ones on average, and mostly too deep, and localised holes were up to 0.8 eV too deep; formation energies were 0.5 eV off for Schottky and Frenkel pairs, nearly all in halides, and a like calculation of neutral oxygen vacancies was 0.8 eV off."}, "notes": ["Charges from +1 to −1 were calculated, in a supercell of 72 atoms whose images lie 11.9 Å apart. There, at one mean-value k-point, away from Γ, VASP relaxed nine defect structures with PBEsol, and then, with r²SCAN+rVV10, the best at each charge that the defect held. A relaxation stops, often at its first step in the second functional, once it is predicted to gain under 4 meV more in the first or 8 meV in the second, and that gain is counted. One that runs out of steps may have up to 50 meV left. The size correction (after Kumagai and Oba) uses a static permittivity of 14 to 24 by axis.", "Only the nearest neighbours are listed, so longer bonds may be left out.", "The remaining notes are on the crystal's structure and ground state.", "The gap in r²SCAN+rVV10 is typically 20 to 30% too narrow, by our tests."], "caution": "Some of these results are doubtful; see the notes after them.", "structure": {"cell": {"a": 8.421, "c": 13.869}, "sites": [["Ba", "4a", 0, 0, 0.25], ["Ba", "8h", 0.1612, 0.6612, 0], ["Ti", "4b", 0, 0.5, 0.25], ["S", "4c", 0, 0, 0], ["S", "16l", 0.1492, 0.6492, 0.3478]], "relaxed_in": "r²SCAN+rVV10", "starting_structure": "a measured one from the Crystallography Open Database"}, "values": {"host_band_gap_eV": 2.21, "stable_charges": [0, -1], "further_charges_may_be_stable": true, "transition_levels": [{"charges": "0/-1", "above_valence_band_eV": 0.22, "below_conduction_band_eV": 1.98, "kind": "hole localised at the defect"}], "formation_energy_with_fermi_level_at_valence_band_top_eV": {"+1": 1.3, "0": 0.55, "-1": 0.78}, "formation_energy_with_fermi_level_in_mid_gap_eV": -0.33, "growth_for_these_energies": {"favours_the_defect": "most", "chemical_potentials_from_elements_at_0_K_eV": {"Al": -3.62, "Ti": -4.91}, "in_equilibrium_with": ["solid BaS from the Materials Project", "solid BaS₃ from the Materials Project", "solid Ba₅Al₂S₈ (structure by analogy)"]}, "unpaired_electrons": {"0": 1, "-1": 0}, "capture_of_a_carrier": {"charge_before": 0, "captures": "electron", "zero_phonon_line_eV": 1.98, "relaxation_energy_eV": 0.53, "mean_phonon_energy_meV": 23, "huang_rhys_factor": 23.2, "classical_barrier_to_nonradiative_capture_eV": 0.99, "emission_peak_if_radiative_eV": 1.45, "emission_width_at_300_K_eV": 0.4}}, "ground_state": {"method": "r²SCAN+rVV10", "program": "our DFT code", "energy_above_hull_meV_per_atom": 0, "magnetic_order": "none"}, "notes_on_the_results": {"notes": ["Aligned by the mean electrostatic potential, HSE06's valence-band top lies 0.33 eV below r²SCAN+rVV10's, and its conduction-band bottom 0.26 eV above r²SCAN+rVV10's, whose gap is 1.61 eV with the supercell's settings. Unless it is said below, a deep level stays put while those edges move, so its depth changes by that edge's shift.", "At the level (0/−1) the hole is localised on a single S (one with 6 Ba neighbours). Its energy is taken from the orbital that it empties, in the distorted cell with that orbital filled, since r²SCAN would spread it out, and moves with the valence-band top from r²SCAN to HSE06. It isn't known whether the defect can turn positive, since no starting structure put a second hole into the first one's distortion.", "At a charge of −1, it has 4 S at 2.23 Å, where Ti had 4 S at 2.24 Å. At a charge of 0 the defect has the localised hole. 60% of its orbital is on one S, with 15% on another S nearby. The first S's 6 bonds to Ba, of 3.15 to 3.49 Å, change by between −0.04 and +0.36 Å. The S moves 0.21 Å relative to those neighbours.", "At a charge of +1 it or the atoms near it can rearrange, but the best such structure that was found misses being stable by 0.75 eV where it comes nearest: it has 4 S at 2.12 to 2.25 Å, where Ti had 4 S at 2.24 Å, and lies 0.4 Å off the site, and 2 S atoms have moved 0.7 Å off their sites, and two S have formed a bond of 2.19 Å.", "At a charge of 0 the defect can capture an electron from the conduction-band bottom, which frees 1.98 eV. The atoms then move, by 4.6 amu^½ Å in mass-weighted distance, and give 0.53 eV to phonons, so the emission peaks at 1.45 eV. Of that relaxation, 0.17 eV is the correction for the cell's size, mostly for the ions' polarisation beyond it. The motion and its forces are only those within the cell. By the forces that set off that motion, the phonons' mean energy is 23 meV, and so the Huang–Rhys factor is 23. That makes the band 0.26 eV wide at half its height in the cold, and 0.40 eV at 300 K. The two states' parabolas cross 0.99 eV up, which is the classical barrier to capture without light. Any error in HSE06's gap passes into these energies. Stiff modes rule the phonons' mean energy, so the Huang–Rhys factor is a lower bound. In our tests in GaN, this method's emission peaks were 0.15 to 0.9 eV too low.", "With the Fermi level less than 1.43 eV below the conduction-band bottom its energy is below zero, so it would form until it had pushed the Fermi level back."]}, "run_times": {"this_property": ["Our DFT code, r²SCAN single point, 2 runs (18 atoms): 11 s (3×3×3 k-mesh) and 15 s (75 k-points) on 4 vCPUs (AMD EPYC).", "Our DFT code, r²SCAN single point with band energies (18 atoms, 3×3×3 k-mesh, bands at 38 k-points): 11 s on 16 vCPUs (AMD EPYC).", "Our DFT code, r²SCAN single point with band energies, 2 runs (18 atoms): 17 s (75 k-points, bands at 4 k-points) and 19 s (3×3×3 k-mesh, bands at 17 k-points) on 4 vCPUs (AMD EPYC).", "Our DFT code, HSE06 single point with band energies (18 atoms, 3×3×3 k-mesh, bands at 3 k-points): 1.9 min on 16 vCPUs (AMD EPYC).", "Our DFT code, r²SCAN DFPT Γ-point phonons, permittivity and Born charges with their ground state (18 atoms, 32 k-points, further k-points of its own for the field's response): 56 s on 16 vCPUs (AMD EPYC).", "pydefect, finite-size charge corrections, 14 runs: 3 to 5 s each on 4 vCPUs (AMD EPYC), summing to 45 s.", "Its runs, timed or not, include those on the perfect crystal, and any on an element, but not those behind its hull of competing phases."]}}